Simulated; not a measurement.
{"series": "A radical breaks one of a surface atom's bonds (the etchant: H; the surface: Si₀.₅Ge₀.₅(100)-(2×1), with one H on each dimer atom; the site: 3; the atom's end groups at first: H; the atom that the radical attacks: the reacting one; the kind of bond: one to the solid; the earlier steps' gas: H₂)", "what_changes": "the number of earlier steps on that atom, and where an atom has unlike bonds the one that breaks", "about": "These values are gathered from the members' own records, and the series may have further members that aren't given here. A pair of members is compared in the methods that have both. The methods disagree on it if two put it in opposite orders, each by more than any stated margin, and it's otherwise too close to tell if one is within that margin. Signs are counted likewise. A percentage is null where the mean size is within the margin. Agreement between methods doesn't show that they're right.", "quantities": [{"quantity": "the largest rise on the whole way from the reactants to the products, any desorption included, in eV", "methods_and_checks": [{"for": ["0, (*Si)₂(*SiH)GeH, bond to *Si (a back bond)", "1, (*Si)₂GeH₂, bond to *Si (a back bond)", "2, (*Si)GeH₃, bond to *Si (a back bond)"], "about": "Plane-wave PAW DFT on slabs in the DFT code, with no zero-point terms. A learned potential proposed the structures, r²SCAN+rVV10 converged them, and any other method is a single point on those. For five abstractions of H from silanes and germane by H or Br atoms in the gas, whose measured activation energies are 0.03 to 0.22 eV, r²SCAN+rVV10 and HSE06-D3(BJ) gave no barrier, and CCSD(T) on r²SCAN+rVV10's paths was 67% too low, so all missed our mark. The highest step of one atom's removal didn't predict the measured activation energies of eight whole etches of Si and SiO₂, and missed our mark. Three of those, all by halogens or their atoms, had a stage for which no path to a stable product was found, and the other five were off by 0.8 eV on average (about 80%). RPBE has no dispersion term, so can put a state that dispersion binds, as it does a large adsorbed molecule, far too high. The methods' agreement is therefore also counted without it. A value “on a cluster” is a hybrid's on the slab, corrected to the named method on a cluster that is cut from it, and so isn't independent of that hybrid's."}, {"for": ["0, (*Si)₂(*SiH)GeH, bond to *SiH (a dimer bond)"], "about": "Plane-wave PAW DFT on slabs in the DFT code, with no zero-point terms. A learned potential proposed the structures, r²SCAN+rVV10 converged them, and any other method is a single point on those. For five abstractions of H from silanes and germane by H or Br atoms in the gas, whose measured activation energies are 0.03 to 0.22 eV, r²SCAN+rVV10 and HSE06-D3(BJ) gave no barrier, and CCSD(T) on r²SCAN+rVV10's paths was 67% too low, so all missed our mark. The highest step of one atom's removal didn't predict the measured activation energies of eight whole etches of Si and SiO₂, and missed our mark. Three of those, all by halogens or their atoms, had a stage for which no path to a stable product was found, and the other five were off by 0.8 eV on average (about 80%). RPBE has no dispersion term, so can put a state that dispersion binds, as it does a large adsorbed molecule, far too high. The methods' agreement is therefore also counted without it."}], "members": [{"member": "0, (*Si)₂(*SiH)GeH, bond to *Si (a back bond)", "note": "No saddle was found. Its own record lists a doubt. A search for the etchant's first reaction there has a record of its own. Its path was found by leading the etchant in along one line, and a free one may react elsewhere first.", "r²SCAN+rVV10": 0.0}, {"member": "0, (*Si)₂(*SiH)GeH, bond to *SiH (a dimer bond)", "note": "No saddle was found. Its own record lists a doubt. A search for the etchant's first reaction there has a record of its own. Its path was found by leading the etchant in along one line, and a free one may react elsewhere first.", "r²SCAN+rVV10": 0.0}, {"member": "1, (*Si)₂GeH₂, bond to *Si (a back bond)", "note": "No saddle was found. Its own record lists a doubt. A search for the etchant's first reaction there has a record of its own. Its path was found by leading the etchant in along one line, and a free one may react elsewhere first.", "r²SCAN+rVV10": 0.0}, {"member": "2, (*Si)GeH₃, bond to *Si (a back bond)", "note": "No saddle was found. Its own record lists a doubt. Earlier steps left its group in a pit, and the value includes the relief of any strain there.", "r²SCAN+rVV10": 0.25, "HSE06-D3(BJ)": 0.37, "rev-vdW-DF2": 0.25, "RPBE": 0.0}]}, {"quantity": "the reaction energy, in eV", "methods_and_checks": [{"for": ["0, (*Si)₂(*SiH)GeH, bond to *Si (a back bond)", "1, (*Si)₂GeH₂, bond to *Si (a back bond)", "2, (*Si)GeH₃, bond to *Si (a back bond)"], "about": "Plane-wave PAW DFT on slabs in the DFT code, with no zero-point terms. A learned potential proposed the structures, r²SCAN+rVV10 converged them, and any other method is a single point on those. For five abstractions of H from silanes and germane by H or Br atoms in the gas, whose measured activation energies are 0.03 to 0.22 eV, r²SCAN+rVV10 and HSE06-D3(BJ) gave no barrier, and CCSD(T) on r²SCAN+rVV10's paths was 67% too low, so all missed our mark. The highest step of one atom's removal didn't predict the measured activation energies of eight whole etches of Si and SiO₂, and missed our mark. Three of those, all by halogens or their atoms, had a stage for which no path to a stable product was found, and the other five were off by 0.8 eV on average (about 80%). RPBE has no dispersion term, so can put a state that dispersion binds, as it does a large adsorbed molecule, far too high. The methods' agreement is therefore also counted without it. A value “on a cluster” is a hybrid's on the slab, corrected to the named method on a cluster that is cut from it, and so isn't independent of that hybrid's."}, {"for": ["0, (*Si)₂(*SiH)GeH, bond to *SiH (a dimer bond)"], "about": "Plane-wave PAW DFT on slabs in the DFT code, with no zero-point terms. A learned potential proposed the structures, r²SCAN+rVV10 converged them, and any other method is a single point on those. For five abstractions of H from silanes and germane by H or Br atoms in the gas, whose measured activation energies are 0.03 to 0.22 eV, r²SCAN+rVV10 and HSE06-D3(BJ) gave no barrier, and CCSD(T) on r²SCAN+rVV10's paths was 67% too low, so all missed our mark. The highest step of one atom's removal didn't predict the measured activation energies of eight whole etches of Si and SiO₂, and missed our mark. Three of those, all by halogens or their atoms, had a stage for which no path to a stable product was found, and the other five were off by 0.8 eV on average (about 80%). RPBE has no dispersion term, so can put a state that dispersion binds, as it does a large adsorbed molecule, far too high. The methods' agreement is therefore also counted without it."}], "members": [{"member": "0, (*Si)₂(*SiH)GeH, bond to *Si (a back bond)", "note": "Its own record lists a doubt. A search for the etchant's first reaction there has a record of its own.", "r²SCAN+rVV10": -0.89, "CCSD(T) on a cluster": -0.78, "HSE06-D3(BJ)": -0.82, "rev-vdW-DF2": -0.98, "RPBE": -0.78, "ωB97M-V on a cluster": -0.83}, {"member": "0, (*Si)₂(*SiH)GeH, bond to *SiH (a dimer bond)", "note": "Its own record lists a doubt. A search for the etchant's first reaction there has a record of its own.", "r²SCAN+rVV10": -1.15, "HSE06-D3(BJ)": -1.09, "rev-vdW-DF2": -1.2, "RPBE": -0.94, "ωB97M-V": -1.07}, {"member": "1, (*Si)₂GeH₂, bond to *Si (a back bond)", "note": "Its own record lists a doubt. A search for the etchant's first reaction there has a record of its own.", "r²SCAN+rVV10": -0.95, "CCSD(T) on a cluster": -0.89, "HSE06-D3(BJ)": -0.9, "rev-vdW-DF2": -1.05, "RPBE": -0.87, "ωB97M-V on a cluster": -0.92}, {"member": "2, (*Si)GeH₃, bond to *Si (a back bond)", "note": "Its own record lists a doubt. Earlier steps left its group in a pit, and the value includes the relief of any strain there.", "r²SCAN+rVV10": -1.21, "HSE06-D3(BJ)": -0.98, "rev-vdW-DF2": -1.31, "RPBE": -1.76}], "agreement": {"margin": 0.03, "all methods but CCSD(T) on a cluster and RPBE and ωB97M-V on a cluster": {"on_each_member's_sign": {"agree": 4, "disagree": 0}, "on_each_pair's_order": {"agree": 5, "disagree": 1}}, "all methods": {"on_each_member's_sign": {"agree": 4, "disagree": 0}, "on_each_pair's_order": {"agree": 5, "disagree": 1}}, "HSE06-D3(BJ) against r²SCAN+rVV10": {"on_each_member's_sign": {"agree": 4, "disagree": 0}, "on_each_pair's_order": {"agree": 5, "disagree": 1}, "mean_difference": 0.102, "mean_absolute_difference_as_percent_of_the_mean_size": 9.8, "mean_absolute_difference_in_changes_between_members_as_percent_of_their_mean_size": 47.4}, "rev-vdW-DF2 against r²SCAN+rVV10": {"on_each_member's_sign": {"agree": 4, "disagree": 0}, "on_each_pair's_order": {"agree": 6, "disagree": 0}, "mean_difference": -0.085, "mean_absolute_difference_as_percent_of_the_mean_size": 8.1, "mean_absolute_difference_in_changes_between_members_as_percent_of_their_mean_size": 13.8}, "RPBE against r²SCAN+rVV10": {"on_each_member's_sign": {"agree": 4, "disagree": 0}, "on_each_pair's_order": {"agree": 6, "disagree": 0}, "mean_difference": -0.0375, "mean_absolute_difference_as_percent_of_the_mean_size": 22.6, "mean_absolute_difference_in_changes_between_members_as_percent_of_their_mean_size": 199.1}, "CCSD(T) on a cluster against r²SCAN+rVV10": {"on_each_member's_sign": {"agree": 2, "disagree": 0}, "on_each_pair's_order": {"agree": 1, "disagree": 0}, "mean_difference": 0.085, "mean_absolute_difference_as_percent_of_the_mean_size": 9.2, "mean_absolute_difference_in_changes_between_members_as_percent_of_their_mean_size": 83.3}, "ωB97M-V on a cluster against r²SCAN+rVV10": {"on_each_member's_sign": {"agree": 2, "disagree": 0}, "on_each_pair's_order": {"agree": 1, "disagree": 0}, "mean_difference": 0.045, "mean_absolute_difference_as_percent_of_the_mean_size": 4.9, "mean_absolute_difference_in_changes_between_members_as_percent_of_their_mean_size": 50.0}}}]}